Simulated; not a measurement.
{"formula": "RuAsO4", "space_group": "I4_1md", "property": "orbital make-up of the electronic states", "method": {"name": "r²SCAN, with Löwdin's projections of the states", "program": "our DFT code", "known_error": "In our tests on 61 crystals, our DFT code and VASP agreed within 0.05 eV on a centre and 1 point on a share nine times in ten, but another choice of orbitals often changes a share by 10 to 60% of itself, and typically moves a centre by 0.1 eV, or by 0.3 for an early metal's d and 0.7 for a metal's p."}, "notes": ["Our DFT code projects the states on free atoms' orbitals, made orthogonal by Löwdin's method, and our own script averages over energy, so counts and shares are approximate.", "A shell's centre is the mean energy of the middle 80% of its filled states, over all its element's atoms, and its marks are the means around their 10% and 90% points. Its count includes its share of the bonds, so a formally empty shell has one too.", "What a shell has below the lowest energy that is counted, as in the 2s bands of N, O and F, is left out, so its count can be short.", "Energies are from the Fermi level, and states are counted down to −12 eV, or −17 for As 4s. A shell may have gaps between its marks, so its centre is a mean and needn't be a level. Weight in a distant band can pull a mark far out, and the centre too.", "Densities of states are of both spins, and are converged to about 5%, except beside narrow peaks and in dips. Those at the Fermi level are averaged over about 0.1 eV, so beside a steep edge they take in its tail.", "The rest of the states lies in shells that aren't named, such as most elements' outer s, or in no orbital, as between the atoms. Most metals' empty p shells aren't projected on, so their neighbours' counts and shares take in part of that weight.", "The remaining notes are on the crystal's structure and ground state.", "Without a U, r²SCAN can turn an insulating oxide or halide with moments into a metal.", "r²SCAN can give a metal moments that are too large, or that the real one lacks, and can choose the wrong order."], "caution": "The crystal's structure or ground state is in some doubt; see the notes after the results.", "values": {"filled_shells": {"Ru 4d": {"electrons_per_atom": 6.1, "centre_eV": -2.94, "lower_mark_eV": -7.7, "upper_mark_eV": -0.5}, "As 4s": {"electrons_per_atom": 0.9, "centre_eV": -10.95, "lower_mark_eV": -13.5, "upper_mark_eV": -2.0}, "As 4p": {"electrons_per_atom": 1.2, "centre_eV": -8.03, "lower_mark_eV": -9.4, "upper_mark_eV": -4.3}, "O 2p": {"electrons_per_atom": 4.8, "centre_eV": -5.5, "lower_mark_eV": -8.6, "upper_mark_eV": -2.9}}, "states_at_the_fermi_level_per_eV_per_atom": 0.088, "mean_states_per_eV_per_atom_in_ranges_from_the_fermi_level": {"−1.5 to 0 eV": 0.43, "−0.3 to 0 eV": 0.31, "0 to 0.3 eV": 0.036, "0 to 1.5 eV": 0.2}, "shares_at_the_fermi_level_percent": {"Ru 4d": 61, "O 2p": 31, "As 4s": 4, "As 4p": 1, "the rest": 3}, "states_at_the_fermi_level_per_eV_per_atom_of_its_element": {"Ru 4d": 0.32, "As 4s": 0.02, "As 4p": 0.008, "O 2p": 0.041}}, "structure": {"cell": {"a": 6.345, "c": 6.021}, "sites": [["Ru", "4a", 0, 0, 0], ["As", "4a", 0, 0, 0.4878], ["O", "8b", 0, 0.1921, 0.7235], ["O", "8b", 0, 0.191, 0.2558]], "relaxed_in": "r²SCAN", "starting_structure": "a calculated one from the Alexandria database"}, "ground_state": {"method": "r²SCAN", "program": "our DFT code", "energy_above_hull_meV_per_atom": 40, "magnetic_order": "antiferromagnetic"}, "notes_on_the_results": {"notes": ["Within 1.5 eV of the Fermi level the density of states, per eV and atom and averaged over about 0.1 eV, is highest (0.72) at −1.40 eV. It stays above half of that from −1.78 to −1.02 eV, which reaches beyond those 1.5 eV. Within 1.5 eV of the Fermi level it is lowest (0.035) at +0.20 eV.", "The remaining notes are on the crystal's structure and ground state.", "The ground state leaves out spin–orbit coupling, which is strong on Ru, and can change or remove the moments, and with them the order and any gap."]}, "run_times": {"this_property": ["Our DFT code, r²SCAN single point with density of states (12 atoms, 8×8×8 k-mesh, 15×15×15 k-mesh for the density of states, spin-polarised): 96 s on 16 vCPUs (AMD EPYC)."]}}